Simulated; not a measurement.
{"formula": "Mn2FeRu", "space_group": "P4mm", "property": "magnetic ground state among collinear orders", "method": {"name": "r²SCAN", "program": "dft", "known_error": "On metals of V to Ni other than oxides and halides in our tests, it told rightly whether a magnet has a net moment or is an antiferromagnet in 82 of 96, made strong magnets' net moments 14% too large on average, and gave moments to 13 of 22 that have no magnetic order. Its competing phases and elements may have used any of our builds. Put on one zero, their energies agreed within 0.13 meV per atom in nine of ten, but about one magnetic run in fifty ended in another state."}, "notes": ["The moments are spins alone, and a site's is that within a sphere whose radius is about 0.4 of its atom's shortest bond.", "A label such as Mn1 counts that element's sites, in the structure's order.", "Moments that are too large can reverse the polarisation's sign, as they do in iron.", "r²SCAN puts the magnetic metals Cr, Fe and Co too low in energy beside many of their compounds, so one that has been made can seem unstable, most of all where that element is among its competing phases.", "In our tests r²SCAN made most magnetic metals' net moments too large, a few by over half. A weak moment can be several times too large, and even a large one may not be real.", "r²SCAN's large moments on Mn made several metals' volumes over 5% too large in our tests."], "caution": "Some of these results are doubtful; see the notes after them.", "structure": {"cell": {"a": 3.042, "c": 5.763}, "sites": [["Mn", "1a", 0, 0, 0], ["Mn", "1b", 0.5, 0.5, 0.2541], ["Fe", "1a", 0, 0, 0.5053], ["Ru", "1b", 0.5, 0.5, 0.7407]], "relaxed_in": "r²SCAN", "starting_structure": "a calculated one from the Alexandria database"}, "values": {"magnetic_order": "ferrimagnetic", "kind_of_order_is_decided_in_this_method": true, "net_moment_μB_per_formula_unit": 3.23, "magnetisation_T": 0.71, "site_moments_μB": {"Mn1": -3.59, "Mn2": 3.45, "Fe": 3.0, "Ru": 0.43}, "spin_polarisation_at_fermi_level_percent": -53, "list_of_orders": [{"order": "spins opposed in all of the Mn1–Mn2 pairs at 2.55 Å, none of the Fe–Mn2 pairs at 2.61 Å and none of the Fe–Mn1 pairs at 2.96 Å", "energy_meV_per_magnetic_atom": -271}, {"order": "the ground state's order (spins opposed in all of the Mn1–Mn2 pairs at 2.55 Å, none of the Fe–Mn2 pairs at 2.61 Å and all of the Fe–Mn1 pairs at 2.96 Å)", "energy_meV_per_magnetic_atom": -268}, {"order": "spins opposed in all of the Mn1–Mn2 pairs at 2.55 Å, all of the Fe–Mn2 pairs at 2.61 Å and none of the Fe–Mn1 pairs at 2.96 Å", "energy_meV_per_magnetic_atom": -196}, {"order": "Fe opposed to Mn (spins opposed in none of the Mn1–Mn2 pairs at 2.55 Å, all of the Fe–Mn2 pairs at 2.61 Å and all of the Fe–Mn1 pairs at 2.96 Å)", "energy_meV_per_magnetic_atom": -25}, {"order": "parallel spins", "energy_meV_per_magnetic_atom": 0}]}, "ground_state": {"method": "r²SCAN", "program": "dft", "energy_above_hull_meV_per_atom": 87}, "notes_on_the_results": {"notes": ["By their coarse meshes of k-points, the list's energies can be several meV off.", "The polarisation is averaged over about 0.1 eV, and is negative since it favours the minority spin.", "The crystal's relaxation moved far from the starting structure.", "The crystal's relaxation began in space group Pmm2 with 4 atoms in the primitive cell, and ended within 0.03 Å of the higher symmetry of space group P4mm.", "Spins are opposed in all of the Mn1–Mn2 pairs at 2.60 Å and in all of the Fe–Mn1 pairs at 2.85 Å.", "This is the lowest state found from 35 collinear starts. The list's distances and energies, per Mn or Fe atom, are from rougher runs with fewer k-points, on one structure close to the final one. With the two compared states relaxed and with the full k-points, this state lies 265 meV per Mn or Fe atom below parallel spins. The order that is lowest in the list ends 8.5 meV per Mn or Fe atom above this one. The list leaves out further states, from −170 up.", "A start with parallel spins that is relaxed from this order's structure ends 182 meV per Mn or Fe atom above it. So the larger difference holds a change of structure, and isn't only a coupling of the spins."]}}